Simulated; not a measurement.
{"formula": "DyPS4", "space_group": "I4_1/acd", "property": "point defect", "of": {"defect": "Mg on Dy's site", "site": ["Dy", "8a", 0, 0.25, 0.375]}, "method": {"name": "HSE06 supercell at one k-point, with the atoms held where r²SCAN left them after a search in PBEsol, and corrected for its size", "program": "VASP 6.6.1, with our DFT code for the band gap and the permittivities, and pydefect 0.10.1 for the correction", "known_error": "Only two deep acceptors' levels were checked, which were 0.06 and 0.13 eV deeper than measured; it binds localised holes less deeply than our study in r²SCAN, by up to 2 eV in the widest gaps."}, "notes": ["Charges from +1 to −1 were calculated, in a supercell of 48 atoms whose images lie 10.7 Å apart. There, at one mean-value k-point, away from Γ, VASP relaxed twelve defect structures with PBEsol, and then, with r²SCAN, the best at each charge that the defect held. A relaxation stops, often at its first step in the second functional, once it is predicted to gain under 4 meV more in the first or 8 meV in the second, and that gain is counted. One that runs out of steps may have up to 50 meV left. The size correction (after Kumagai and Oba) uses a static permittivity of 10.3 to 11.7 by axis. Of two sites it is on the one that is lowest at a charge of −1, by 0.05 eV in PBEsol. Its other charges were started only there, and on another site its levels may differ.", "This Mg has no valence electron left to give once the defect's charge is −1, so at +1 the further holes are on the host's atoms. Only the nearest neighbours are listed, so longer bonds may be left out.", "The remaining notes are on the crystal's structure and ground state.", "Dy is calculated as trivalent, with its 4f electrons held in the core, so their moment and levels are left out. Its PAW file is pslibrary's, regenerated with an added f projector that was set by agreement with VASP.", "The gap in r²SCAN is usually too narrow, but the 4f levels that are left out, above all Pr's and Tb's, can really lie inside a wide gap, and make the real one narrower still."], "caution": "Some of these results are doubtful; see the notes after them.", "structure": {"origin_choice": 2, "cell": {"a": 10.723, "c": 19.05}, "sites": [["Dy", "8a", 0, 0.25, 0.375], ["Dy", "8b", 0, 0.25, 0.125], ["P", "16e", 0.0376, 0, 0.25], ["S", "32g", 0.0661, 0.0042, 0.8394], ["S", "32g", 0.0878, 0.1134, 0.0033]], "relaxed_in": "r²SCAN", "starting_structure": "a measured one from the Crystallography Open Database"}, "values": {"host_band_gap_eV": 3.21, "stable_charges": null, "transition_levels": [{"charges": "+1/-1", "above_valence_band_eV": null, "below_conduction_band_eV": null}]}, "ground_state": {"method": "r²SCAN", "program": "our DFT code", "energy_above_hull_meV_per_atom": 0, "magnetic_order_without_4f_moments": "none"}, "notes_on_the_results": {"notes": ["VASP then ran HSE06 on four of the defect's structures and on the perfect cell, with the atoms held. Those are the states that were stable in r²SCAN or might become so, and the hybrid hasn't tested any other charge. The valence-band top is the perfect cell's highest level, moved by r²SCAN's step from its k-point to the true top, and the gap of 3.2 eV is HSE06's by our DFT code. The 4f electrons of Dy are held in the core, so any band edge, level or trapping that they would bring is left out.", "As the Fermi level rises through the gap, the defect's charge seems to go from +1 to −1. (+1/−1) isn't settled: at a charge of 0, the study in r²SCAN, with self-interaction taken out, traps its hole, and the hybrid binds it less than that study does, and by under 0.6 eV if at all, on a structure from that study. Whatever that state's energy, the charges +1 and −1 cross 0.61 eV above the valence-band top and 2.60 eV below the conduction-band bottom, so the acceptor level is at least that deep. The charge of +1 may not be stable at all, since the state at a charge of 0 may lie lower.", "Counting from the valence-band top, the study from r²SCAN's energies, in the same gap, has (+1/0) unsettled at 0.34 eV; (0/−1) at 0.77 eV. That study's energy at a charge of 0 isn't plain r²SCAN's, whose self-interaction tends to spread a carrier. The trapped hole's energy is taken from its orbital, as calculated in the same structure without that carrier.", "At a charge of −1, it has 6 S at 2.62 to 2.80 Å, where Dy had 8 S at 2.81 to 3.00 Å (of which 2 S are now 3.58 to 3.74 Å away), and lies 0.4 Å off the site. At a charge of +1, it has 6 S at 2.53 to 2.87 Å, where Dy had 8 S at 2.81 to 3.00 Å (of which 2 S are now 3.85 to 4.04 Å away), and lies 1.0 Å off the site, and one S atom has moved 1.5 Å towards the defect's site, and two S have formed a bond of 2.14 Å.", "With self-interaction taken out, the study in r²SCAN traps a hole 0.77 eV from the valence-band top, at a charge of 0. Methods can differ by half an eV or more on such a carrier, even on one structure.", "These further numbers aren't settled. A state at a charge of 0 isn't counted, since a carrier is bound less than in r²SCAN with its self-interaction taken out. If it is counted, then by HSE06's own states, at +1, 0 and −1, the metastable (0/−1) lies 0.46 eV above the valence-band top.", "HSE06 often makes so wide a gap too narrow, by a few tenths of an eV or, in the widest, by over 2 eV, so levels may lie further from one edge or both than is given, and one just inside the true gap may be missed."]}, "run_times": {"this_property": ["Our DFT code, r²SCAN single point (48 atoms, 16 k-points): 21 s on 4 vCPUs (Intel Xeon).", "Our DFT code, HSE06 single point with band energies (48 atoms, 2×2×2 k-mesh, bands at 2 k-points): 3.8 min on 32 vCPUs (AMD EPYC).", "Our DFT code, r²SCAN single point with band energies (48 atoms, 16 k-points, bands at 4 k-points): 16 s on 16 vCPUs (AMD EPYC).", "Our DFT code, r²SCAN DFPT Γ-point phonons, permittivity and Born charges with their ground state (48 atoms, 16 k-points, 16-point k-mesh for the field's response in a reduced basis): 17 min on 32 vCPUs (AMD EPYC).", "pydefect, finite-size charge corrections, 27 runs: 2 to 4 s each on 4 vCPUs, summing to 70 s.", "Its runs, timed or not, include those on the perfect crystal, and the semilocal search for the defect's structures."]}}